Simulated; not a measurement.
{"formula": "CuZnI3", "space_group": "P-1", "property": "relaxed structure and formation energy", "method": {"name": "r²SCAN+rVV10", "program": "our DFT code", "known_error": "On crystals of molecules or chains in our tests, it missed measured formation enthalpies by 0.07 eV per atom and volumes by 3% on average. Its competing phases and elements may have used any of our builds. Put on one zero, their energies agreed within 0.13 meV per atom in nine of ten, but about one magnetic run in fifty ended in another state."}, "notes": ["The values with spin–orbit coupling rest on a further run, with no atom moved. All the others leave it out. In our tests on six compounds, our DFT code and VASP differed by 0.01 eV per atom on average in the coupling's effect on the formation energy.", "The hull is built from a list of measured and predicted phases of these elements, in the same method. Most of those were relaxed by a learned potential and then loosely by DFT, which in a few left the potential's cell as it was.", "In our tests the cohesive energies of 22 transition metals missed by 0.4 eV per atom on average, and a compound carries its elements' errors in proportion.", "A label such as I1 counts that element's sites, in the structure's order.", "The formation energy is relative to fcc Cu, hcp Zn and solid I₂.", "Our list of phases has no other structure of this formula, so none was compared.", "r²SCAN binds monovalent Cu in halides too weakly against divalent Cu and the metal, by 0.3 to 0.5 eV for each Cu atom in our tests against measurement. So it makes the real CuCl, CuBr and CuI unstable, and halides with less Cu too stable.", "r²SCAN+rVV10 puts Cu's and Ag's filled d levels too high, so such a compound's gap is typically 1 to 2 eV too narrow, and can close.", "With spin–orbit coupling a gap in r²SCAN+rVV10 is usually too narrow, so it needn't be nearer the real one than the gap without."], "caution": "Some of these results are doubtful; see the notes after them.", "values": {"formation_energy_eV_per_atom": -0.425, "energy_above_hull_meV_per_atom": 57, "cohesive_energy_eV_per_atom": 2.46, "band_gap_eV": 2.16, "gap_is_direct": true, "least_direct_gap_eV": 2.16, "density_g_per_cm3": 5.14, "volume_Å3_per_atom": 32.91, "magnetic_order": "none", "formation_energy_with_spin_orbit_eV_per_atom": -0.41, "band_gap_with_spin_orbit_eV": 2.06, "least_direct_gap_with_spin_orbit_eV": 2.06, "dimensions_of_bonding": 1, "is_polar": false, "nearest_neighbours_Å": {"Cu–Cu": 2.53, "Cu–I": 2.6, "Zn–I": 2.63}, "neighbours": {"Cu": "1 Cu at 2.53 Å, 4 I at 2.60 to 2.71 Å and 1 Zn at 3.08 Å [CuI₄, with angles of 99 to 122°]", "Zn": "4 I (1 at 2.63, 2 at 2.64 and 1 at 2.66 Å) and 1 Cu at 3.08 Å [ZnI₄, with angles of 98 to 129°]", "I1": "2 Zn at 2.63 and 2.64 Å (101° apart)", "I2": "2 Cu at 2.60 and 2.64 Å and 1 Zn at 2.66 Å", "I3": "2 Cu at 2.62 and 2.71 Å and 1 Zn at 2.64 Å"}, "lowest_mixture_of_other_formulas": [{"formula": "ZnI2", "space_group": "I4_1/acd", "share_of_atoms": 0.6, "formation_energy_eV_per_atom": -0.673, "structure_is_from": "the Materials Project"}, {"formula": "Cu4I5", "space_group": "I-4", "share_of_atoms": 0.36, "formation_energy_eV_per_atom": -0.215, "structure_is_from": "OQMD"}, {"formula": "Cu", "share_of_atoms": 0.04}], "energy_above_that_mixture_meV_per_atom": 57}, "structure": {"cell": {"a": 4.075, "b": 8.609, "c": 11.137, "alpha": 61.56, "beta": 84.16, "gamma": 73.43}, "sites": [["Cu", "2i", 0.0952, 0.4308, 0.1237], ["Zn", "2i", 0.4192, 0.3481, 0.7545], ["I", "2i", -0.0103, 0.7624, 0.3396], ["I", "2i", 0.2225, 0.217, 1.011], ["I", "2i", 0.3991, 0.6839, 0.7008]], "relaxed_in": "r²SCAN+rVV10", "before_relaxation": {"source": "a calculated one from the Alexandria database", "space_group": "P-1", "cell": {"a": 4.157, "b": 8.874, "c": 11.56, "alpha": 71.51, "beta": 83.59, "gamma": 77.77}, "sites": [["Cu", "2i", 0.0741, 0.451, 0.1125], ["Zn", "2i", 0.4073, 0.3263, 0.7584], ["I", "2i", 0.0138, 0.7802, 0.3419], ["I", "2i", 0.1806, 0.2357, 0.9917], ["I", "2i", 0.4477, 0.6312, 0.7335]]}}, "notes_on_the_results": {"notes": ["DFT reaches this structure both by itself and after a learned potential has taken the relaxation's first steps. No distortion of lower symmetry was looked for, except any that an order of spins or orbitals brings, so the crystal may be unstable against one.", "The crystal's relaxation moved far from the starting structure.", "Through its 4 I, Cu shares edges with 1 Cu and 1 Zn, and corners with 2 Cu (Cu–I–Cu 100°) and 2 Zn. Through its 4 I, Zn shares an edge with 1 Cu, and corners with 2 Cu and 2 Zn (Zn–I–Zn 101°).", "The strongest bonds, judged by their lengths, form chains, and the shortest contact between those is I–I at 3.88 Å.", "No moments survive from a start with parallel spins.", "The band gap is direct, at Γ."]}, "run_times": {"relaxation_and_ground_state": ["The learned potential PET-MAD, first guess at the structure, which DFT may not use (10 atoms): 14 s on 4 vCPUs (AMD EPYC).", "Our DFT code, r²SCAN+rVV10 single point, 2 runs (10 atoms, 30 k-points, spin-polarised): 8 to 13 s each on 16 vCPUs (Intel Xeon).", "Our DFT code, r²SCAN+rVV10 single point (10 atoms, 24 k-points): 19 s on 4 vCPUs (Intel Xeon).", "Our DFT code, r²SCAN+rVV10 relaxation, 7 runs (10 atoms): from 6 s (24 k-points, 2 steps) to 23 s (144 k-points, 2 steps) on 16 vCPUs (Intel Xeon), summing to 1.8 min.", "Our DFT code, r²SCAN+rVV10 single point with band energies (10 atoms, 30 k-points, bands at 133 k-points): 15 s on 16 vCPUs (Intel Xeon).", "Our DFT code, r²SCAN+rVV10 single point with band energies (10 atoms, 30 k-points, bands at 7 k-points): 19 s on 4 vCPUs (Intel Xeon).", "Our DFT code, r²SCAN+rVV10+SOC single point with band energies, 2 runs (10 atoms, 24 k-points): 23 s (bands at 11 k-points) and 25 s (with a search for the band edges over many further k-points) on 16 vCPUs (Intel Xeon).", "Together these used 54 vCPU-minutes."]}}